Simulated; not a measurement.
{"formula": "K3SbS3", "space_group": "P2_13", "property": "phonon spectrum", "method": {"name": "harmonic phonons by finite displacements in r²SCAN+rVV10", "program": "The DFT code for the forces and phonopy 4.13 for the interpolation, with our own scripts for the force constants and sums", "known_error": "In our tests of r²SCAN on insulators without moments, the highest optical frequency at Γ, without any longitudinal shift, was typically 1.3% from the measured one (91 crystals) and the entropy at 298 K 1.2% (62), with nine in ten within about 6 and 4%, but one soft polar mode was 30% too low."}, "notes": ["The force constants are from frozen waves at 4 distinct wavevectors, on a superlattice that is at least 18 Å across.", "The LO–TO splitting is from Born charges and ε∞ found by perturbation theory with r²SCAN.", "The optical frequencies at Γ are without the shift of the longitudinal modes.", "The sums over the modes are given whether or not the crystal survives to each temperature, and leave out anharmonicity and thermal expansion.", "An instability between the calculated wavevectors could be missed, as could a weak one to a uniform strain.", "The Debye temperature is that of a Debye spectrum with the same mean frequency, and can lie far from the usual one, which rests on the sound waves.", "The dispersion's lines are in the reciprocal axes of the conventional cell, and run from Γ up to the wave that doubles the primitive cell. A point with * is interpolated, which is least sure for the lowest branches, and can make a real mode imaginary. At ζ = 0 the longitudinal modes have their shift for that direction.", "The values leave out spin–orbit coupling.", "The remaining notes are on the crystal's structure and ground state.", "The gap in r²SCAN+rVV10 is typically 20 to 30% too narrow, by our tests."], "structure": {"cell": {"a": 9.386}, "sites": [["K", "4a", 0.0611, 0.0611, 0.0611], ["K", "4a", 0.5669, 0.5669, 0.5669], ["K", "4a", 0.8226, 0.8226, 0.8226], ["Sb", "4a", 0.2805, 0.2805, 0.2805], ["S", "12b", 0.0321, 0.2537, 0.3511]], "relaxed_in": "r²SCAN+rVV10", "starting_structure": "a calculated one from the Materials Project"}, "values": {"has_imaginary_modes": false, "highest_frequency_cm-1": 346, "optical_frequencies_at_gamma_cm-1": [46, 46, 54, 54, 54, 56, 59, 59, 59, 66, 66, 66, 74, 76, 76, 82, 82, 82, 85, 85, 86, 88, 88, 88, 90, 90, 90, 100, 100, 100, 112, 112, 112, 114, 114, 114, 126, 126, 130, 130, 130, 140, 140, 140, 145, 147, 147, 147, 152, 152, 155, 155, 155, 163, 163, 163, 165, 200, 200, 203, 203, 203, 206, 206, 206, 208, 210, 210, 210, 300, 300, 307, 307, 307, 309, 309, 309, 334, 344, 344, 344], "highest_longitudinal_frequency_at_gamma_cm-1": 346, "frequencies_at_zone_boundary_cm-1": {"X": [32, 32, 32, 32, 50, 50, 51, 51, 59, 59, 60, 60, 69, 69, 75, 75, 79, 79, 81, 81, 83, 83, 86, 86, 88, 88, 91, 91, 94, 94, 98, 98, 103, 103, 111, 111, 116, 116, 123, 123, 125, 125, 131, 131, 134, 134, 142, 142, 145, 145, 149, 149, 154, 154, 158, 158, 163, 163, 164, 164, 202, 202, 203, 203, 206, 206, 207, 207, 210, 210, 216, 216, 300, 300, 304, 304, 309, 309, 322, 322, 342, 342, 345, 345], "M": [37, 37, 43, 43, 46, 46, 54, 54, 60, 60, 62, 62, 72, 72, 75, 75, 76, 76, 80, 80, 85, 85, 87, 87, 90, 90, 92, 92, 95, 95, 96, 96, 107, 107, 107, 107, 118, 118, 121, 121, 125, 125, 130, 130, 133, 133, 138, 138, 145, 145, 146, 146, 155, 155, 156, 156, 162, 162, 163, 163, 202, 202, 206, 206, 207, 207, 207, 207, 212, 212, 215, 215, 298, 298, 299, 299, 314, 314, 318, 318, 344, 344, 345, 345], "R": [43, 43, 43, 43, 50, 50, 50, 50, 66, 66, 66, 66, 73, 73, 73, 73, 75, 75, 75, 75, 88, 88, 88, 88, 90, 90, 90, 90, 95, 95, 95, 95, 114, 114, 114, 114, 120, 120, 120, 120, 123, 123, 123, 123, 137, 137, 137, 137, 144, 144, 144, 144, 154, 154, 154, 154, 159, 159, 159, 159, 206, 206, 206, 206, 208, 208, 208, 208, 214, 214, 214, 214, 296, 296, 296, 296, 315, 315, 315, 315, 346, 346, 346, 346]}, "dispersion_cm-1": {"(ζ, 0, 0)": {"ζ = 0": [0, 0, 0, 46, 46, 54, 54, 54, 56, 59, 59, 59, 67, 67, 68, 74, 76, 76, 82, 82, 83, 85, 85, 86, 88, 88, 90, 90, 90, 92, 100, 100, 106, 112, 112, 113, 114, 114, 114, 126, 126, 130, 130, 131, 140, 140, 140, 145, 147, 147, 151, 152, 152, 155, 155, 157, 163, 163, 163, 165, 200, 200, 203, 203, 206, 206, 206, 208, 209, 210, 210, 219, 300, 300, 307, 307, 309, 309, 309, 334, 335, 344, 344, 346], "ζ = 1/4*": [17, 17, 30, 43, 44, 50, 52, 55, 58, 58, 60, 60, 66, 68, 71, 74, 77, 78, 82, 83, 83, 85, 86, 86, 86, 88, 89, 90, 93, 95, 97, 101, 104, 107, 110, 112, 114, 116, 119, 126, 126, 128, 130, 132, 135, 136, 144, 145, 145, 148, 148, 151, 153, 154, 158, 158, 161, 163, 164, 165, 201, 202, 202, 204, 206, 206, 206, 208, 209, 209, 213, 218, 300, 301, 302, 307, 309, 309, 315, 329, 340, 343, 345, 346], "ζ = 1/2": [32, 32, 32, 32, 50, 50, 51, 51, 59, 59, 60, 60, 69, 69, 75, 75, 79, 79, 81, 81, 83, 83, 86, 86, 88, 88, 91, 91, 94, 94, 98, 98, 103, 103, 111, 111, 116, 116, 123, 123, 125, 125, 131, 131, 134, 134, 142, 142, 145, 145, 149, 149, 154, 154, 158, 158, 163, 163, 164, 164, 202, 202, 203, 203, 206, 206, 207, 207, 210, 210, 216, 216, 300, 300, 304, 304, 309, 309, 322, 322, 342, 342, 345, 345]}, "(ζ, ζ, 0)": {"ζ = 0": [0, 0, 0, 46, 46, 54, 54, 54, 56, 59, 59, 59, 67, 67, 68, 74, 76, 76, 82, 82, 83, 85, 85, 86, 88, 88, 90, 90, 90, 92, 100, 100, 106, 112, 112, 113, 114, 114, 114, 126, 126, 130, 130, 131, 140, 140, 140, 145, 147, 147, 151, 152, 152, 155, 155, 157, 163, 163, 163, 165, 200, 200, 203, 203, 206, 206, 206, 208, 209, 210, 210, 219, 300, 300, 307, 307, 309, 309, 309, 334, 335, 344, 344, 346], "ζ = 1/4*": [24, 24, 40, 41, 44, 49, 50, 55, 57, 59, 60, 61, 67, 70, 72, 75, 77, 79, 81, 82, 84, 84, 85, 87, 88, 89, 90, 91, 92, 95, 96, 99, 104, 107, 110, 113, 115, 116, 119, 124, 126, 129, 129, 132, 133, 135, 141, 143, 146, 147, 148, 149, 153, 154, 156, 159, 160, 163, 163, 165, 201, 202, 203, 205, 206, 206, 207, 208, 209, 210, 213, 217, 299, 301, 302, 303, 310, 313, 315, 326, 342, 343, 345, 346], "ζ = 1/2": [37, 37, 43, 43, 46, 46, 54, 54, 60, 60, 62, 62, 72, 72, 75, 75, 76, 76, 80, 80, 85, 85, 87, 87, 90, 90, 92, 92, 95, 95, 96, 96, 107, 107, 107, 107, 118, 118, 121, 121, 125, 125, 130, 130, 133, 133, 138, 138, 145, 145, 146, 146, 155, 155, 156, 156, 162, 162, 163, 163, 202, 202, 206, 206, 207, 207, 207, 207, 212, 212, 215, 215, 298, 298, 299, 299, 314, 314, 318, 318, 344, 344, 345, 345]}, "(ζ, ζ, ζ)": {"ζ = 0": [0, 0, 0, 46, 46, 54, 54, 54, 56, 59, 59, 59, 67, 67, 68, 74, 76, 76, 82, 82, 83, 85, 85, 86, 88, 88, 90, 90, 90, 92, 100, 100, 106, 112, 112, 113, 114, 114, 114, 126, 126, 130, 130, 131, 140, 140, 140, 145, 147, 147, 151, 152, 152, 155, 155, 157, 163, 163, 163, 165, 200, 200, 203, 203, 206, 206, 206, 208, 209, 210, 210, 219, 300, 300, 307, 307, 309, 309, 309, 334, 335, 344, 344, 346], "ζ = 1/4*": [29, 30, 43, 43, 45, 48, 52, 53, 58, 59, 60, 63, 68, 70, 72, 76, 77, 79, 80, 81, 84, 84, 86, 87, 89, 89, 91, 91, 92, 95, 96, 99, 104, 108, 110, 113, 116, 118, 119, 122, 126, 127, 130, 131, 133, 135, 138, 143, 145, 146, 147, 148, 153, 155, 157, 157, 160, 161, 162, 165, 203, 204, 204, 206, 207, 207, 207, 208, 210, 211, 214, 217, 299, 300, 300, 301, 312, 313, 315, 323, 343, 344, 345, 346], "ζ = 1/2": [43, 43, 43, 43, 50, 50, 50, 50, 66, 66, 66, 66, 73, 73, 73, 73, 75, 75, 75, 75, 88, 88, 88, 88, 90, 90, 90, 90, 95, 95, 95, 95, 114, 114, 114, 114, 120, 120, 120, 120, 123, 123, 123, 123, 137, 137, 137, 137, 144, 144, 144, 144, 154, 154, 154, 154, 159, 159, 159, 159, 206, 206, 206, 206, 208, 208, 208, 208, 214, 214, 214, 214, 296, 296, 296, 296, 315, 315, 315, 315, 346, 346, 346, 346]}}, "density_of_states": {"bin_width_cm-1": 20, "percent_of_modes": [0, 3, 8, 10, 16, 8, 10, 11, 4, 0, 14, 0, 0, 0, 3, 6, 1, 5]}, "mean_frequency_cm-1": 148, "mean_frequency_by_element_cm-1": {"K": 113, "Sb": 121, "S": 192}, "debye_temperature_of_the_mean_frequency_K": 284, "widest_gap_cm-1": 77, "branch_groups": [{"branches": 60, "range_cm-1": [0, 165], "kinetic_energy_percent": {"K": 56, "S": 28, "Sb": 15}}, {"branches": 12, "range_cm-1": [200, 219], "kinetic_energy_percent": {"S": 78, "K": 18}}, {"branches": 12, "range_cm-1": [296, 346], "kinetic_energy_percent": {"S": 80, "Sb": 20}}], "zero_point_energy_meV_per_atom": 27.5, "vibrational_free_energy_meV_per_atom": {"50 K": 27, "100 K": 21, "200 K": -2, "298 K": -37, "600 K": -186, "1000 K": -443}, "vibrational_entropy_J_per_K_mol_atoms": {"50 K": 5.7, "100 K": 15.2, "200 K": 29.1, "298 K": 38.3, "600 K": 55.2, "1000 K": 67.8}, "isochoric_heat_capacity_J_per_K_mol_atoms": {"50 K": 9.8, "100 K": 17.3, "200 K": 22.3, "298 K": 23.6, "600 K": 24.6, "1000 K": 24.8}, "isochoric_specific_heat_at_298_K_J_per_g_K": 0.493, "mean_on_site_force_constant_N_per_m": {"K": 33, "Sb": 184, "S": 85}, "rms_displacement_along_one_axis_at_298_K_Å": {"K": 0.156, "Sb": 0.137, "S": 0.145}, "rms_displacement_along_one_axis_at_0_K_Å": {"K": 0.066, "Sb": 0.045, "S": 0.062}}, "ground_state": {"method": "r²SCAN+rVV10", "program": "dft", "energy_above_hull_meV_per_atom": 0, "magnetic_order": "none"}, "notes_on_the_results": {"notes": ["The zone's boundary is listed only where a wave doubles the cell. The softest mode there has 43% of its kinetic energy on Sb, 29% on K and 28% on S, and moves the atoms mostly across the wavevector."]}, "run_times": {"this_property": ["r²SCAN+rVV10 single point (28 atoms, 16 k-points): 24 s on 4 vCPUs (AMD EPYC).", "r²SCAN+rVV10 single point, 63 runs: from 11 s (28 atoms, 16 k-points) to 32 s (56 atoms, 8 k-points) on 16 vCPUs (AMD EPYC), summing to 22 min.", "r²SCAN DFPT permittivity and Born charges with their ground state (28 atoms, 3×3×3 k-mesh, further k-points of its own for the field's response): 23 s on 16 vCPUs (AMD EPYC).", "phonopy, phonon spectrum and thermal properties from given force constants (28 atoms): 3 s on 4 vCPUs (AMD EPYC).", "phonopy, phonon density of states from given force constants (28 atoms): 2 s on 4 vCPUs (AMD EPYC).", "phonopy, phonon dispersion from given force constants (28 atoms): 2 s on 4 vCPUs (AMD EPYC).", "Together these used 5.9 vCPU-hours."]}}